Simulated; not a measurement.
{"formula": "Ca5In2Si2", "space_group": "Cmce", "property": "optical response and colour of a metal", "method": {"name": "r²SCAN", "program": "dft", "known_error": "In our tests on 21 metals, its reflectance near 633 nm missed the measured one by 4 percentage points in the median, but by 19 to 28 in copper, TiN and AuAl₂, and in an earlier test by 38 in VN."}, "notes": ["The spectrum is that of independent particles, without local fields or spin–orbit coupling. The free electrons' damping isn't calculated, but taken as 0.1 eV. The transitions between bands are smeared by 0.1 eV, and their lifetimes, which would smooth peaks and dips, are left out.", "A reflectance is a flat surface's at normal incidence, and the colour is that of its mirror reflection in daylight. They and ε are means over polarisations. The film is free-standing and has that mean ε, and the sunlight is AM1.5G. The sphere is far smaller than the wavelength, and a value for a range is a mean over photon energy. The dip is the lowest clear local minimum from 390 to 750 nm, and its place is only rough.", "The lowest plasmon is taken as the first energy at which ε₁ rises through zero with an ε₂ under 2, or under 5 if that zero is sharp. The strongest peak of energy loss can lie far higher. Over 8 eV ε₁ often grazes zero, so the plasmon can be many eV wide, and another zero could have counted. Its energy hasn't been tested against measurement."], "structure": {"cell": {"a": 17.171, "b": 7.694, "c": 7.666}, "sites": [["Ca", "4a", 0, 0, 0], ["Ca", "16g", 0.1225, 0.1825, 0.3192], ["In", "8d", 0.2221, 0, 0], ["Si", "8f", 0, 0.1102, 0.6109]], "relaxed_in": "r²SCAN", "starting_structure": "a calculated one from the Alexandria database"}, "values": {"unscreened_plasma_energy_of_free_electrons_eV": 2.2, "least_unscreened_plasma_energy_over_polarisations_eV": 1.51, "polarisation_of_plasmon_and_onset": "along c", "lowest_plasmon_eV": 11.88, "interband_onset_eV": null, "reflectance_percent": {"450 nm": 55, "550 nm": 42, "633 nm": 45, "650 nm": 45}, "permittivity_at_633_nm": {"ε1": 3.7, "ε2": 12}, "dip_in_reflectance": {"wavelength_nm": 550, "reflectance_percent": 42}, "interband_ε2": {"0.5 eV": 37, "0.75 eV": 41, "1 eV": 22, "1.25 eV": 13, "1.5 eV": 13, "2 eV": 12, "3 eV": 11, "5 eV": 4.4}, "colour_CIELAB": {"L*": 72, "a*": 4, "b*": -11, "C*": 12}, "sunlight_absorbed_by_an_opaque_piece_percent": 49, "daylight_through_a_10_nm_film_percent": 31, "width_of_hyperbolic_range_eV": 0.0, "absorption_of_a_small_sphere_in_water_um2_per_um3": {"400 to 700 nm": 18, "700 to 1350 nm": 7.4}, "mean_interband_ε2_from_800_to_2500_nm": 25}, "ground_state": {"method": "r²SCAN", "program": "dft", "energy_above_hull_meV_per_atom": 75, "magnetic_order": "none"}, "notes_on_the_results": {"notes": ["The free electrons' plasma energy is 2.20 eV (1.5 along a, 2.3 along b and 2.6 along c). The plasmon is given for light polarised along c, where the crystal conducts best. That polarisation's ε₁ first rises through zero at 0.46 eV, but with an ε₂ of 51 that is too damped to count as a plasmon. The lowest zero that is sharp, or has little loss, is the plasmon at 11.88 eV.", "Up to 8 eV, the mean ε₂ of the transitions between bands has a local peak of 18 at 2.6 eV. For light polarised along c, the ε₂ of the transitions between bands is already over 1 at 0.3 eV, the lowest energy that is looked at, so no onset is given. A clear window, in which it stays under 1 just above the plasmon, is looked for only where the plasmon lies under 5 eV.", "At 633 nm, by axis, ε is 13 + 14i along a, −0.33 + 12i along b and −1.3 + 9.4i along c. Depending on the polarisation, it reflects 43% along a, 46% along b and 44% along c, a contrast of 3 points.", "Between 0.5 and 5 eV, a small sphere of it in water absorbs with its most prominent peak at 2.13 eV, where its cross-section for each volume is 15 μm² per μm³ and ε is −0.25 + 10i for the polarisation that absorbs most. By 5 eV that cross-section has risen further, to 85. The sphere's plasmon needs ε₁ near −3.5 and a small ε₂.", "From 0.75 eV to 2.15 eV, ε₁ is negative for one polarisation and positive for another, and that is the widest of several such stretches. But to count as hyperbolic it has to be larger in size than ε₂ in both, and no such range is 0.05 eV wide. Within that stretch it comes nearest at 1.11 eV, where ε is 7.4 + 9.2i along a, −11 + 19i along b and −14 + 17i along c."]}, "run_times": {"this_property": ["r²SCAN single point with independent-particle optics (18 atoms, 128 k-points, 64-point k-mesh for the optics, 274 bands, k·p interpolation between the k-points): 60 s on 16 vCPUs (AMD EPYC)."]}}